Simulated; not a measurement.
{"material": "Ce(111) on NbN(110) (rock salt structure)", "family": "metal films on ceramics with which they would react", "design": {"metal": "Ce(111)", "substrate": "NbN(110)"}, "method": "The DFT code. r²SCAN+rVV10 with PAW at 450 eV, with spin where the film is Fe, Co, Ni or Cr. A film of four planes (six for Ga, Sb and Bi) is strained to share a cell with the ceramic's slab, usually of up to 140 atoms. PET-MAD picks the best of 16 placings, and DFT relaxes the ceramic's upper half and the film's two nearest planes, with the rest of the film rigid. Barriers use the bulk's HSE06 band edges. Each material's crystal, surface energy and band edges were calculated once beforehand, and aren't among a design's timed runs.", "check_against_measurements": {"summary": "This method failed its check. On 45 pairs that would react, changes in the work of adhesion were 1.3 J/m² from those of liquid drops, mostly read at second hand, where 0.45 was allowed and predicting none gives 0.94. Under half of the large changes had the right sign. The drops' works were divided by 0.78, for temperature. A real drop lies on the products of its reaction, while this film lies on the unreacted crystal. The angle was not scored, and the height and any barrier are unchecked.", "properties": {}}, "no_result": "A structure did not settle.", "run_times": ["search of a film's placings with PET-MAD (128 atoms): 109 s on 16 vCPUs (Intel Xeon).", "r²SCAN+rVV10 relaxation of a slab, 12 runs (44 to 128 atoms): 3,147 to 6,566 s each on 16 vCPUs (AMD EPYC, Intel Xeon).", "r²SCAN+rVV10 relaxation of a slab (84 atoms): 549 s on 16 vCPUs (Intel Xeon)."]}